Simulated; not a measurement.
{"step": "Hf(N(CH3)2)(NH2)(Cp)* → Hf(HN(CH3)2)Cp(NH)*", "abbreviations": {"Cp": "cyclopentadienyl, C5H5"}, "face": "HfN(100)", "about": "Part of a network of reactions for the thermal atomic layer deposition of HfN on itself. The slab was cut from the crystal at rev-vdW-DF2's lattice (a = 4.529 Å), and is 6.9 Å thick, with its lowest 50% of atoms held and Hf and N outermost. In rev-vdW-DF2 it had the lowest surface energy of 6 endings with the film's own formula, of 6 low-index faces that aren't polar, each in its smallest cell. In rev-vdW-DF2's tests of this slab with Cl, CO and an adatom, a finer k-mesh than the energies' moved an energy of adsorption by up to 0.02 eV (1.1%), a wider cell (where the site was the same) by 0.01 eV (0.6%), and more held layers by 0.07 eV (3.0%), where the percentages are of those energies' mean size. Its low work function can bring the program's warning of density in the vacuum, but 7.5 Å more vacuum moved the energies of NH₃, NH₂ and Br by at most 0.001 eV (0.1% of their binding). Vibrations are taken on a rigid slab, so by the reduced mass the stretch of a bond to one of its N, other than H's, can be a quarter or more too low.", "method": "Plane-wave PAW DFT in our DFT code. rev-vdW-DF2 made the structures and vibrations, from starts that learned potentials proposed, and r²SCAN+rVV10, optB88-vdW and RPBE are single points on those structures. optB88-vdW is close kin to rev-vdW-DF2, so their agreement shows little, and RPBE has no dispersion, so it binds large fragments too weakly. A star marks what is adsorbed. Each fragment is alone in its cell on a clean face, where a film that grows is crowded and rough. Energies are electronic, with no zero-point energy unless they say so. The slab is Hf60N60, with its lowest 60 atoms held, in a cell of 1.54 nm² by 25 Å, with a dipole correction. Its k-mesh is 2×2 shifted for structures and 3×3 shifted for energies, which are extrapolated from a Gaussian smearing of 0.2 eV. Each energy had a search for lower electronic states. rev-vdW-DF2's also tested for a magnet, and the other methods have spin only where it found one. Wavenumbers are with the slab held still, so by the reduced mass the stretch of a bond to one of its atoms is too low, by up to about half where that atom is much the lighter. Reactants and products are each at their lowest found, and apart, from runs that aren't among those timed here. Atoms count as bonded within 1.22 times the sum of their covalent radii plus 0.1 Å, and hollows of different stacking aren't told apart.", "search": "The learned potential PET-MAD began 18 scans and 40 guesses with the bonds half made, and refined the lowest, which it also tried at 24 other places. Another learned potential climbed from 32 copies of the lowest tops. DFT tried 4 of the lowest paths, and a lower one may exist. Moves between sites and conformers are taken to be faster than the step. One calculator jumped between all these structures, which is the likely cause of any warning on its trajectory's energy.", "known_errors": ["Against 15 barriers of small molecules on Ru, Rh, Ir and NiAl, derived from measurements (three are those of functionals that match molecular beams, one of them RPBE), the mean absolute error was 0.41 eV (46% of the mean size) in rev-vdW-DF2, 0.50 (55%) in r²SCAN+rVV10, 0.35 (39%) in optB88-vdW and 0.16 (18%) in RPBE. On average rev-vdW-DF2 put the 7 from the gas 0.56 eV (77%) too low, the 5 splittings on the surface 0.29 eV (31%) too low and the 3 recombinations 0.28 eV (22%) too high. In rev-vdW-DF2, 29 differences between them of over 0.2 eV (0.87 on average) were 58% off, and 86% had the right sign. So rev-vdW-DF2 missed our pass mark (0.2 eV and 25%, with differences under 50% off and 85% right in sign). RPBE met it. Trends between faces are barely tested. No measured case had a halogen, a precursor or a large ligand, or was on Mo or a silicide.", "In all 26 whole reactions that were checked against tabulated enthalpies (of metal halides, carbonyls and RuO₄), all four methods put the way from the gaseous precursor to the film too far uphill, by a mean 1.6 to 1.9 eV a molecule (47% to 57% of the mean size). Their spread doesn't show this error, and how it's shared among the steps is unknown.", "A random 162 steps were searched again on PET-MAD alone, about three times as hard and from another seed. In rev-vdW-DF2 its top was over 0.1 eV lower (about 14% of a typical barrier) in 24, and that much higher in 11. Only 10 of the lower ones were converged saddles that lead to the products, and those were at most 0.5 eV lower.", "As a test of the program alone, VASP made r²SCAN+rVV10 single points on the same structures for 1099 steps of smaller fragments without spin. Its barriers differed from our DFT code's by a mean 0.004 eV (0.6% of their mean size), and by at most 0.03."], "outcome": "The top is a saddle that was converged on DFT's forces, with a negative curvature along its mode. DFT relaxations from its two sides gave the structures before and after it. Those could stop at 0.05 eV/Å, so either may be a shelf and no true minimum.", "top_above_the_reactants_eV": {"r²SCAN+rVV10": 2.15, "optB88-vdW": 2.13, "RPBE": 1.83}, "reaction_energy_eV": {"rev-vdW-DF2": 1.35, "r²SCAN+rVV10": 1.5, "optB88-vdW": 1.39, "RPBE": 1.09, "range": "0.41 eV, 31% of their mean size (0.15 eV without RPBE)", "signs": "agree"}, "rates": {"about": "By transition-state theory, at kT/h over the highest in free energy of the top and the two sides, with no tunnelling, diffusion or count of equivalent paths. Where two fragments meet, a constant is per site, and is to be multiplied by both coverages. The adsorbate's atoms vibrate harmonically on a rigid slab, with imaginary modes and those under 50 cm⁻¹ raised to that, which understates the entropy of what is loosely bound.", "°C": [200, 300, 400], "forward": {"rev-vdW-DF2_zero_point_change_to_the_top_eV": -0.17, "rev-vdW-DF2_prefactor_over_the_top_at_300_°C_per_s": "1.3e+13", "log10_rate_constant_per_s": {"rev-vdW-DF2": [-7.3, -3.7, -1.1], "r²SCAN+rVV10": [-8.0, -4.3, -1.6], "optB88-vdW": [-7.8, -4.1, -1.5], "RPBE": [-4.6, -1.5, 0.8], "range": [3.4, 2.8, 2.4], "range_without_RPBE": [0.7, 0.6, 0.5]}}, "backward": {"rev-vdW-DF2_zero_point_change_to_the_top_eV": -0.18, "rev-vdW-DF2_prefactor_over_the_top_at_300_°C_per_s": "3.6e+12", "log10_rate_constant_per_s": {"rev-vdW-DF2": [6.6, 7.7, 8.4], "r²SCAN+rVV10": [7.5, 8.4, 9.1], "optB88-vdW": [6.5, 7.6, 8.4], "RPBE": [6.5, 7.6, 8.4], "range": [1.0, 0.8, 0.7], "range_without_RPBE": [1.0, 0.8, 0.7]}}}, "in_rev-vdW-DF2": {"apart": {"Hf(N(CH3)2)(NH2)(Cp)*": "Hf to 4 Hf and 1 N; N to 1 Hf (×2)", "Hf(HN(CH3)2)Cp(NH)*": "Hf to 4 Hf and 1 N; C to 1 Hf; N to 1 Hf"}, "along_the_path": {"before": {"eV_against_the_top_on_the_structures_mesh": -2.11, "parting_N21–H22_Å": 1.03, "forming_N6–H22_Å": 3.14, "bonded": "Hf to 4 Hf and 1 N; N to 1 Hf (×2)"}, "top": {"eV_against_the_top_on_the_structures_mesh": 0.0, "parting_N21–H22_Å": 1.26, "forming_N6–H22_Å": 1.34, "bonded": "Hf to 4 Hf and 1 N; C to 1 Hf; H to 1 Hf; N to 1 Hf"}, "after": {"eV_against_the_top_on_the_structures_mesh": -0.76, "parting_N21–H22_Å": 3.13, "forming_N6–H22_Å": 1.04, "bonded": "Hf to 4 Hf and 1 N; C to 1 Hf; N to 1 Hf"}}, "at_the_top": {"bonds_to_the_slab_Å": {"Hf1–N(s)": [2.2], "Hf1–Hf(s)": [3.08, 3.19, 3.3, 3.51], "C11–Hf(s)": [2.6], "H12–Hf(s)": [2.28], "N21–Hf(s)": [2.12]}, "own_bonds_Å": {"Hf1–N6": 2.37, "C2–N6": 1.46, "N6–C7": 1.45, "Hf1–C11": 2.49, "Hf1–C13": 2.48, "C11–C13": 1.44, "Hf1–C15": 2.56, "C13–C15": 1.42, "Hf1–C17": 2.6, "C15–C17": 1.42, "Hf1–C19": 2.57, "C11–C19": 1.44, "C17–C19": 1.41, "Hf1–N21": 2.17, "Hf1–H22": 2.26, "N6–H22": 1.34, "N21–H22": 1.26}, "bader_charge_e": -0.45, "bader_charges_e": {"Hf1": 1.59, "C2": 0.34, "N6": -1.12, "C7": 0.34, "C11": -0.35, "C13": -0.18, "C15": -0.14, "C17": -0.1, "C19": -0.15, "N21": -1.46}, "work_function_eV": {"clean": 2.87, "with_it": 3.03}, "d_band_centre_of_the_bonded_atoms_when_clean_eV": 1.44, "largest_move_of_a_slab_atom_Å": 0.2, "wavenumbers_cm-1": "1205i 47 60 72 81 98 101 125 127 165 183 199 203 217 240 264 274 287 352 435 489 521 582 585 598 623 707 737 787 805 821 872 883 920 957 992 1030 1036 1053 1064 1101 1121 1143 1200 1218 1311 1357 1374 1397 1400 1408 1419 1427 1435 1444 1464 1584 2821 2847 2855 2878 2915 2927 2963 3124 3131 3143 3148 3404", "structure_Å": "Hf1 0.00 0.00 2.26; C2 0.01 1.94 4.97; H3 0.11 3.00 5.30; H4 1.02 1.49 4.98; H5 -0.60 1.42 5.73; N6 -0.55 1.86 3.63; C7 -1.81 2.56 3.56; H8 -2.18 2.58 2.51; H9 -2.61 2.07 4.16; H10 -1.72 3.61 3.92; C11 -0.95 -2.28 2.53; H12 -1.22 -3.17 1.94; C13 0.24 -2.22 3.34; H14 1.14 -2.82 3.18; C15 -0.02 -1.36 4.43; H16 0.68 -1.09 5.21; C17 -1.35 -0.87 4.30; H18 -1.83 -0.16 4.97; C19 -1.94 -1.43 3.15; H20 -2.96 -1.28 2.80; N21 1.45 1.62 2.16; H22 0.51 2.12 2.85; H23 2.35 1.65 2.66; Hf(s) 1.42 1.81 0.05; Hf(s) 2.23 -1.36 -0.08; Hf(s) -1.78 1.04 -0.03; Hf(s) -0.96 -2.13 -0.07; N(s) 0.24 -0.17 0.08"}}, "run_times": ["a search for a fragment's poses with the learned potential PET-MAD (143 atoms): 797 s on 16 vCPUs (Intel Xeon).", "a search for a step's saddles with the learned potential PET-MAD (143 atoms): 1,162 s on 16 vCPUs (AMD EPYC).", "rev-vdW-DF2 search for a saddle and its ends in our DFT code, with the learned potential PET-MAD choosing the steps, 2 runs (143 atoms): 2,503 to 9,765 s each on 16 vCPUs (AMD EPYC, Intel Xeon).", "rev-vdW-DF2 relaxation of a slab in our DFT code (120 atoms): 125 s on 16 vCPUs (AMD EPYC).", "a run of our DFT code that needed more memory, 5 runs (120 to 143 atoms): 1,107 to 8,497 s each on 16 vCPUs (AMD EPYC, Intel Xeon).", "rev-vdW-DF2 single point on a slab in our DFT code, with a search for lower electronic states, 2 runs (120 to 143 atoms): 805 to 928 s each on 32 vCPUs (AMD EPYC).", "r²SCAN+rVV10 single point on a slab in our DFT code, with a search for lower electronic states, 2 runs (120 to 143 atoms): 526 to 899 s each on 16 vCPUs (AMD EPYC, Intel Xeon).", "optB88-vdW single point on a slab in our DFT code, with a search for lower electronic states, 2 runs (120 to 143 atoms): 219 to 227 s each on 16 vCPUs (AMD EPYC).", "RPBE single point on a slab in our DFT code, with a search for lower electronic states, 2 runs (120 to 143 atoms): 162 to 175 s each on 16 vCPUs (AMD EPYC).", "rev-vdW-DF2 single point on a slab in our DFT code, with a search for lower electronic states (120 atoms): 70 s on 16 vCPUs (AMD EPYC).", "searches for saddles and their ends with a learned potential, and not DFT (143 atoms): 19 s on one shared H100.", "rev-vdW-DF2 force constants of an adsorbate by finite differences in our DFT code, 4 runs (143 atoms): 1,640 to 2,617 s each on 32 vCPUs (AMD EPYC, Intel Xeon)."]}